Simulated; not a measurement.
{"formula": "Cs2BaPa2O7", "space_group": "I4/mmm", "property": "electric field gradients and quadrupole couplings", "method": {"name": "r²SCAN", "program": "dft", "known_error": "In our tests on 74 crystals, 83 quadrupole couplings of various elements lay typically 10% from the measured ones, and within 25% four times in five, though small ones can be far off."}, "notes": ["The gradients are for atoms at rest. Vzz is the tensor's principal value of largest size. A coupling is the size of eQVzz/h, for the isotope's tabulated quadrupole moment Q (Stone, IAEA, INDC(NDS)-0833, 2021). A site's number counts its element's sites in the structure's order. The gradients are calculated with harder PAW data than usual, which can change the gradients at elements other than Pa by about a tenth.", "Spin–orbit coupling is left out, which can move the gradients at and beside Pa. In our tests it moved some heavy elements' by next to nothing, and Bi's in Bi₂Se₃ by over half.", "The remaining notes are on the crystal's structure and ground state.", "Few compounds of Pa have been made, so a missing competing phase is likelier than usual.", "Where empty 5f levels set the gap, that in r²SCAN can be far narrower than a hybrid functional's, and we haven't tested it against measurement.", "With spin–orbit coupling a gap in r²SCAN is usually too narrow, so it needn't be nearer the real one than the gap without."], "values": {"sites": {"Cs": {"Vzz_1e21_V_per_m2": 1.7, "asymmetry": 0.0, "isotope": "133Cs", "quadrupole_coupling_size_MHz": 0.141, "highest_NQR_line_MHz": 0.03}, "Ba": {"Vzz_1e21_V_per_m2": -1.28, "asymmetry": 0.0, "isotope": "137Ba", "quadrupole_coupling_size_MHz": 7.33, "highest_NQR_line_MHz": 3.66}, "Pa": {"Vzz_1e21_V_per_m2": -0.97, "asymmetry": 0.0, "Vzz_axis": "along c (towards a neighbouring O)"}, "O1": {"Vzz_1e21_V_per_m2": 0.46, "asymmetry": 0.0, "isotope": "17O", "quadrupole_coupling_size_MHz": 0.286, "highest_NQR_line_MHz": 0.086}, "O2": {"Vzz_1e21_V_per_m2": -1.72, "asymmetry": 0.0, "isotope": "17O", "quadrupole_coupling_size_MHz": 1.06, "highest_NQR_line_MHz": 0.319}, "O3": {"Vzz_1e21_V_per_m2": 1.16, "asymmetry": 0.47, "isotope": "17O", "quadrupole_coupling_size_MHz": 0.715, "highest_NQR_line_MHz": 0.206}}}, "structure": {"cell": {"a": 4.439, "c": 23.931}, "sites": [["Cs", "4e", 0, 0, 0.1938], ["Ba", "2a", 0, 0, 0], ["Pa", "4e", 0, 0, 0.4076], ["O", "2b", 0, 0, 0.5], ["O", "4e", 0, 0, 0.3234], ["O", "8g", 0, 0.5, 0.0823]], "relaxed_in": "r²SCAN", "starting_structure": "a calculated one from the Alexandria database"}, "ground_state": {"method": "r²SCAN", "program": "dft", "energy_above_hull_meV_per_atom": 0, "magnetic_order": "none"}, "run_times": {"this_property": ["r²SCAN single point with electric field gradients (12 atoms, 243 k-points, 800 eV cutoff): 46 s on 4 vCPUs (AMD EPYC)."]}}